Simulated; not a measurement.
{"series": "XPS lines: NH₂ on the dangling bonds in a stack of SiO₂ on Si(001)", "what_changes": "the site. The atom with the hole differs too, as each member says", "about": "These values are gathered from the members' own records, and the series may have further members that aren't given here. A pair of members is compared in the methods that have both. The methods disagree on it if two put it in opposite orders, each by more than any stated margin, and it's otherwise too close to tell if one is within that margin. Signs are counted likewise. A percentage is null where the mean size is within the margin. Agreement between methods doesn't show that they're right.", "quantities": [{"quantity": "the added atom's N 1s binding energy from the valence edge of Si, in eV, with the defect in charge 0", "methods_and_checks": ["XPS binding energies by ΔSCF in VASP 6.6.1, with plane waves to 420 eV and PAW potentials, in the screened hybrid HSE06, the meta-GGA r²SCAN and the GGA PBEsol, each self-consistent. A binding energy is the total energy with one core electron taken from one atom, less the ground state's, with the atoms held. The valence electrons relax about the hole. The hole is spherical and has no spin, and the other core electrons are frozen, so there are no multiplets, spin–orbit splittings, satellites or widths. The structures were relaxed beforehand in our DFT code's HSE06. The runs have the one k-point (¼, ¼, ¼). The electron leaves the cell, and the hole's periodic images are removed by this study's own solution of Komsa and Pasquarello's model, with the layers' calculated optical permittivities. That leaves a lone hole at its nearest interface, with the thick layer on each side going on for ever, and with any layer of under 8.5 Å between them as it is. No layer has free carriers. The defect has the lowest form that a search found near its site, from starts that were built by rule or proposed by learned potentials. It's named as it was built, and its bonds show what it became. Only a few of the added and near atoms have a hole. Most near ones were picked for a bond to an added atom or for the largest change of their potential in our DFT code, so they aren't typical. Each charge has the spin that a search for lower electronic states found in our DFT code, and keeps it with the hole. Of the charges that stayed at the defect, those given are up to three that HSE06 has lowest as the Fermi level crosses the gap of Si, with the one at its top, and the neutral one of a bare O vacancy. None under −4 was tried, and those over +4 only for some impurities and added protons. The defect's own images are removed by that model too, with static permittivities, and its cell is lined up with the clean stack at the far atoms. Each binding energy is calculated as a difference from the same line in a gas, and put on an absolute scale by the measured N 1s at 405.56 eV in NH₃ (as given in Huang, J. Chem. Theory Comput., 20, 7990, 2024). A shift uses no measured value. The valence edge of Si is its bulk's, at the layer's middle in the clean stack, in each functional's own bands, and a crystal's includes spin–orbit coupling. Its distance from this cell's last filled level is our DFT code's, with r²SCAN's for PBEsol. A measurement from the Fermi level is higher by that level's height over the edge. Against measurements, this study's HSE06 values (r²SCAN's at metals) were off on average by 0.32 eV (28.4%) in 55 shifts of atoms at interfaces or defects (with the right sign in 50 of the 51 of 0.3 eV or more), 0.33 eV (12.1%) in 16 shifts between layers (with the right sign in 16 of the 16 of 0.3 eV or more) and 0.42 eV (42% of a typical shift of 1 eV) in 38 lines counted from another element's or from a metal's Fermi level. Our marks are 25% with nine right signs in ten for each of the first two groups, and 0.5 eV for the third. By those, the first misses. Without GeO₂'s values, whose miss led us to change Ge's PAW file, the first group was 0.29 eV (26.6%) off, and the first misses. 49 more measured values have no calculated one. A measured peak's assignment to a bonding is itself often inferred, and some were measured on another shell, as Ga's and Ge's 3d. As a test of the frozen core, HSE06's shifts between gas molecules were set against all-electron ΔSCF in PySCF: N 1s was, on average over 5 shifts, 0.07 eV (2%) off. Each value is one atom's, in one small model, and atoms of one bonding differ by a few tenths of an eV in a glass. The core is frozen but for the hole."], "members": [{"member": "a dangling bond on Si, backed by three O, with NH₂ (built at H139), 2.7 Å into the amorphous SiO₂ from interface 1: N259, added, with bonds to two H and one Si", "HSE06": 398.61, "r²SCAN": 398.9, "PBEsol": 399.08}, {"member": "a dangling bond on Si, backed by three Si (a model of the Pb1 centre), with NH₂ (built at H136), 0.6 Å into the amorphous SiO₂ from interface 2: N259, added, with bonds to two H and one Si", "HSE06": 397.41, "r²SCAN": 397.69, "PBEsol": 397.85}], "agreement": {"margin": 0.1, "all methods": {"on_each_member's_sign": {"agree": 2, "disagree": 0}, "on_each_pair's_order": {"agree": 1, "disagree": 0}}, "r²SCAN against HSE06": {"on_each_member's_sign": {"agree": 2, "disagree": 0}, "on_each_pair's_order": {"agree": 1, "disagree": 0}, "mean_difference": 0.285, "mean_absolute_difference_as_percent_of_the_mean_size": 0.1, "mean_absolute_difference_in_changes_between_members_as_percent_of_their_mean_size": 0.8}, "PBEsol against HSE06": {"on_each_member's_sign": {"agree": 2, "disagree": 0}, "on_each_pair's_order": {"agree": 1, "disagree": 0}, "mean_difference": 0.455, "mean_absolute_difference_as_percent_of_the_mean_size": 0.1, "mean_absolute_difference_in_changes_between_members_as_percent_of_their_mean_size": 2.5}}}, {"quantity": "the change that the defect makes in an atom's O 1s binding energy, in eV, with the defect in charge 0", "methods_and_checks": ["XPS binding energies by ΔSCF in VASP 6.6.1, with plane waves to 420 eV and PAW potentials, in the screened hybrid HSE06, the meta-GGA r²SCAN and the GGA PBEsol, each self-consistent. A binding energy is the total energy with one core electron taken from one atom, less the ground state's, with the atoms held. The valence electrons relax about the hole. The hole is spherical and has no spin, and the other core electrons are frozen, so there are no multiplets, spin–orbit splittings, satellites or widths. The structures were relaxed beforehand in our DFT code's HSE06. The runs have the one k-point (¼, ¼, ¼). The electron leaves the cell, and the hole's periodic images are removed by this study's own solution of Komsa and Pasquarello's model, with the layers' calculated optical permittivities. That leaves a lone hole at its nearest interface, with the thick layer on each side going on for ever, and with any layer of under 8.5 Å between them as it is. No layer has free carriers. The defect has the lowest form that a search found near its site, from starts that were built by rule or proposed by learned potentials. It's named as it was built, and its bonds show what it became. Only a few of the added and near atoms have a hole. Most near ones were picked for a bond to an added atom or for the largest change of their potential in our DFT code, so they aren't typical. Each charge has the spin that a search for lower electronic states found in our DFT code, and keeps it with the hole. Of the charges that stayed at the defect, those given are up to three that HSE06 has lowest as the Fermi level crosses the gap of Si, with the one at its top, and the neutral one of a bare O vacancy. None under −4 was tried, and those over +4 only for some impurities and added protons. The defect's own images are removed by that model too, with static permittivities, and its cell is lined up with the clean stack at the far atoms. Each binding energy is calculated as a difference from the same line in a gas, and put on an absolute scale by the measured O 1s at 539.9 eV in H₂O (as given in Huang, J. Chem. Theory Comput., 20, 7990, 2024). A shift uses no measured value. The valence edge of Si is its bulk's, at the layer's middle in the clean stack, in each functional's own bands, and a crystal's includes spin–orbit coupling. Its distance from this cell's last filled level is our DFT code's, with r²SCAN's for PBEsol. A measurement from the Fermi level is higher by that level's height over the edge. Against measurements, this study's HSE06 values (r²SCAN's at metals) were off on average by 0.32 eV (28.4%) in 55 shifts of atoms at interfaces or defects (with the right sign in 50 of the 51 of 0.3 eV or more), 0.33 eV (12.1%) in 16 shifts between layers (with the right sign in 16 of the 16 of 0.3 eV or more) and 0.42 eV (42% of a typical shift of 1 eV) in 38 lines counted from another element's or from a metal's Fermi level. Our marks are 25% with nine right signs in ten for each of the first two groups, and 0.5 eV for the third. By those, the first misses. Without GeO₂'s values, whose miss led us to change Ge's PAW file, the first group was 0.29 eV (26.6%) off, and the first misses. 49 more measured values have no calculated one. A measured peak's assignment to a bonding is itself often inferred, and some were measured on another shell, as Ga's and Ge's 3d. Of the shifts in the first two groups, O's 12 were 0.50 eV (32.1%) off. As a test of the frozen core, HSE06's shifts between gas molecules were set against all-electron ΔSCF in PySCF: O 1s was, on average over 15 shifts, 0.02 eV (1%) off. Each value is one atom's, in one small model, and atoms of one bonding differ by a few tenths of an eV in a glass. The core is frozen but for the hole."], "members": [{"member": "a dangling bond on Si, backed by three O, with NH₂ (built at H139), 2.7 Å into the amorphous SiO₂ from interface 1: O140, 3.2 Å from the defect's centre, with bonds to one H and one Si", "HSE06": -0.46, "r²SCAN": -0.45, "PBEsol": -0.44}, {"member": "a dangling bond on Si, backed by three Si (a model of the Pb1 centre), with NH₂ (built at H136), 0.6 Å into the amorphous SiO₂ from interface 2: O215, 3.1 Å from the defect's centre, with bonds to two Si", "HSE06": 0.09, "r²SCAN": 0.1, "PBEsol": 0.1}], "agreement": {"margin": 0.1, "all methods": {"on_each_member's_sign": {"agree": 1, "disagree": 0, "too_close_to_tell": 1}, "on_each_pair's_order": {"agree": 1, "disagree": 0}}, "r²SCAN against HSE06": {"on_each_member's_sign": {"agree": 1, "disagree": 0, "too_close_to_tell": 1}, "on_each_pair's_order": {"agree": 1, "disagree": 0}, "mean_difference": 0.01, "mean_absolute_difference_as_percent_of_the_mean_size": 3.6, "mean_absolute_difference_in_changes_between_members_as_percent_of_their_mean_size": 0.0}, "PBEsol against HSE06": {"on_each_member's_sign": {"agree": 1, "disagree": 0, "too_close_to_tell": 1}, "on_each_pair's_order": {"agree": 1, "disagree": 0}, "mean_difference": 0.015, "mean_absolute_difference_as_percent_of_the_mean_size": 5.5, "mean_absolute_difference_in_changes_between_members_as_percent_of_their_mean_size": 1.8}}}, {"quantity": "the change that the defect makes in an atom's Si 2p binding energy, in eV, with the defect in charge 0", "methods_and_checks": ["XPS binding energies by ΔSCF in VASP 6.6.1, with plane waves to 420 eV and PAW potentials, in the screened hybrid HSE06, the meta-GGA r²SCAN and the GGA PBEsol, each self-consistent. A binding energy is the total energy with one core electron taken from one atom, less the ground state's, with the atoms held. The valence electrons relax about the hole. The hole is spherical and has no spin, and the other core electrons are frozen, so there are no multiplets, spin–orbit splittings, satellites or widths. The structures were relaxed beforehand in our DFT code's HSE06. The runs have the one k-point (¼, ¼, ¼). The electron leaves the cell, and the hole's periodic images are removed by this study's own solution of Komsa and Pasquarello's model, with the layers' calculated optical permittivities. That leaves a lone hole at its nearest interface, with the thick layer on each side going on for ever, and with any layer of under 8.5 Å between them as it is. No layer has free carriers. The defect has the lowest form that a search found near its site, from starts that were built by rule or proposed by learned potentials. It's named as it was built, and its bonds show what it became. Only a few of the added and near atoms have a hole. Most near ones were picked for a bond to an added atom or for the largest change of their potential in our DFT code, so they aren't typical. Each charge has the spin that a search for lower electronic states found in our DFT code, and keeps it with the hole. Of the charges that stayed at the defect, those given are up to three that HSE06 has lowest as the Fermi level crosses the gap of Si, with the one at its top, and the neutral one of a bare O vacancy. None under −4 was tried, and those over +4 only for some impurities and added protons. The defect's own images are removed by that model too, with static permittivities, and its cell is lined up with the clean stack at the far atoms. Each binding energy is calculated as a difference from the same line in a gas, and put on an absolute scale by the measured Si 2p at 107.3 eV in SiH₄ (as given in Ozaki, arXiv:1607.05544, 2016). A shift uses no measured value. The valence edge of Si is its bulk's, at the layer's middle in the clean stack, in each functional's own bands, and a crystal's includes spin–orbit coupling. Its distance from this cell's last filled level is our DFT code's, with r²SCAN's for PBEsol. A measurement from the Fermi level is higher by that level's height over the edge. Against measurements, this study's HSE06 values (r²SCAN's at metals) were off on average by 0.32 eV (28.4%) in 55 shifts of atoms at interfaces or defects (with the right sign in 50 of the 51 of 0.3 eV or more), 0.33 eV (12.1%) in 16 shifts between layers (with the right sign in 16 of the 16 of 0.3 eV or more) and 0.42 eV (42% of a typical shift of 1 eV) in 38 lines counted from another element's or from a metal's Fermi level. Our marks are 25% with nine right signs in ten for each of the first two groups, and 0.5 eV for the third. By those, the first misses. Without GeO₂'s values, whose miss led us to change Ge's PAW file, the first group was 0.29 eV (26.6%) off, and the first misses. 49 more measured values have no calculated one. A measured peak's assignment to a bonding is itself often inferred, and some were measured on another shell, as Ga's and Ge's 3d. Of the shifts in the first two groups, Si's 36 were 0.20 eV (10.8%) off. As a test of the frozen core, HSE06's shifts between gas molecules were set against all-electron ΔSCF in PySCF: Si 2p was, on average over 5 shifts, 0.26 eV (12%) too large. Each value is one atom's, in one small model, and atoms of one bonding differ by a few tenths of an eV in a glass. The core is frozen but for the hole."], "members": [{"member": "a dangling bond on Si, backed by three O, with NH₂ (built at H139), 2.7 Å into the amorphous SiO₂ from interface 1: Si138, bonded to the added N, with bonds to three O and one N", "HSE06": 0.25, "r²SCAN": 0.26, "PBEsol": 0.24}, {"member": "a dangling bond on Si, backed by three Si (a model of the Pb1 centre), with NH₂ (built at H136), 0.6 Å into the amorphous SiO₂ from interface 2: Si7, bonded to the added N, with bonds to three Si and one N", "HSE06": 0.24, "r²SCAN": 0.24, "PBEsol": 0.22}], "agreement": {"margin": 0.1, "all methods": {"on_each_member's_sign": {"agree": 2, "disagree": 0}, "on_each_pair's_order": {"agree": 0, "disagree": 0, "too_close_to_tell": 1}}, "r²SCAN against HSE06": {"on_each_member's_sign": {"agree": 2, "disagree": 0}, "on_each_pair's_order": {"agree": 0, "disagree": 0, "too_close_to_tell": 1}, "mean_difference": 0.005, "mean_absolute_difference_as_percent_of_the_mean_size": 2.0, "mean_absolute_difference_in_changes_between_members_as_percent_of_their_mean_size": null}, "PBEsol against HSE06": {"on_each_member's_sign": {"agree": 2, "disagree": 0}, "on_each_pair's_order": {"agree": 0, "disagree": 0, "too_close_to_tell": 1}, "mean_difference": -0.015, "mean_absolute_difference_as_percent_of_the_mean_size": 6.1, "mean_absolute_difference_in_changes_between_members_as_percent_of_their_mean_size": null}}}]}